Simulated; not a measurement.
{"formula": "PdPtAg2", "space_group": "P6_3/mmc", "property": "optical response and colour of a metal", "method": {"name": "r²SCAN", "program": "dft", "known_error": "In our tests on 21 metals, its reflectance near 633 nm missed the measured one by 4 percentage points in the median, but by 19 to 28 in copper, TiN and AuAl₂, and in an earlier test by 38 in VN."}, "notes": ["The spectrum is that of independent particles, without local fields or spin–orbit coupling. The free electrons' damping isn't calculated, but taken as 0.1 eV. The transitions between bands are smeared by 0.1 eV, and their lifetimes, which would smooth peaks and dips, are left out.", "A reflectance is a flat surface's at normal incidence, and the colour is that of its mirror reflection in daylight. They and ε are means over polarisations. The film is free-standing and has that mean ε, and the sunlight is AM1.5G. The sphere is far smaller than the wavelength, and a value for a range is a mean over photon energy.", "r²SCAN puts the filled d bands of Ag too high, so any transitions from them begin too low, in a true metal by some tenths of an eV.", "The lowest plasmon is taken as the first energy at which ε₁ rises through zero with an ε₂ under 2, or under 5 if that zero is sharp."], "structure": {"cell": {"a": 2.801, "c": 18.813}, "sites": [["Pd", "2a", 0, 0, 0], ["Pt", "2c", "1/3", "2/3", 0.25], ["Ag", "4f", "1/3", "2/3", 0.6233]], "relaxed_in": "r²SCAN", "starting_structure": "a calculated one from the Alexandria database"}, "values": {"unscreened_plasma_energy_of_free_electrons_eV": 6.57, "least_unscreened_plasma_energy_over_polarisations_eV": 5.32, "polarisation_of_plasmon_and_onset": "across c", "lowest_plasmon_eV": null, "interband_onset_eV": null, "reflectance_percent": {"450 nm": 52, "550 nm": 58, "633 nm": 63, "650 nm": 64}, "permittivity_at_633_nm": {"ε1": -8.1, "ε2": 15}, "interband_ε2": {"0.5 eV": 34, "0.75 eV": 23, "1 eV": 25, "1.25 eV": 21, "1.5 eV": 19, "2 eV": 14, "3 eV": 10, "5 eV": 4.9}, "plasmonic_quality_−ε1/ε2_at_633_nm": 0.53, "colour_CIELAB": {"L*": 81, "a*": 2, "b*": 6, "C*": 6}, "sunlight_absorbed_by_an_opaque_piece_percent": 33, "daylight_through_a_10_nm_film_percent": 30, "width_of_hyperbolic_range_eV": 0.0, "absorption_of_a_small_sphere_in_water_um2_per_um3": {"400 to 700 nm": 21, "700 to 1350 nm": 4.6}, "mean_interband_ε2_from_800_to_2500_nm": 23}, "ground_state": {"method": "r²SCAN", "program": "dft", "energy_above_hull_meV_per_atom": 7, "magnetic_order": "none"}, "notes_on_the_results": {"notes": ["The free electrons' plasma energy is 6.57 eV (7.1 across c and 5.3 along c). The plasmon is given for light polarised across c, where the crystal conducts best. That polarisation's ε₁ first rises through zero at 6.92 eV, but with an ε₂ of 3.3 that is too damped to count as a plasmon. With such a loss a zero counts only if its width is under a fifth of its energy, and this one's width is more than that energy. That polarisation has no plasmon up to 24 eV.", "For light polarised across c, the ε₂ of the transitions between bands is already over 1 at 0.3 eV, the lowest energy that is looked at, so no onset is given.", "At 633 nm, depending on the polarisation, it reflects 64% across c and 61% along c, a contrast of 3 points.", "The absorption of a small sphere of it in water has no strong, clear peak between 0.5 and 5 eV, but rises to 96 μm² per μm³ by 5 eV. The sphere's plasmon needs ε₁ near −3.5 and a small ε₂.", "From 6.64 eV to 6.91 eV, ε₁ is negative for one polarisation and positive for another. But to count as hyperbolic it has to be larger in size than ε₂ in both, and no such range is 0.05 eV wide. Within that stretch it comes nearest at 6.70 eV, where ε is −0.12 + 3.3i across c and 0.09 + 2.7i along c."]}, "run_times": {"this_property": ["r²SCAN single point with independent-particle optics (8 atoms, 675 k-points, 139 bands, k·p interpolation between the k-points): 98 s on 4 vCPUs (AMD EPYC)."]}}